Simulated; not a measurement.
{"material": "amorphous Si₄₃N₂₇H₂₁C₉ at 2.401 g/cm³", "nominal_atomic_percent": {"C": 9.0, "H": 21.0, "N": 27.0, "Si": 43.0}, "how_its_cells_were_made": "Learned potentials (NEPs) cooled 6 melts of about 117 atoms (starting temperature 3700 to 4000 K) at 8 to 8.8 K/ps, at the stated density. Of several coolings of each, the amorphous one of lowest energy was annealed by the learned potential PET-MAD. The amorphous ones were 3 from NEP89 and 3 from the NEP fitted to PBEsol. VASP, in r²SCAN+rVV10 without spin, then relaxed each glass's atoms at 0 K. Springs hindered gas molecules from forming while it was hot. The density is an input. So fast a quench leaves far more dangling bonds than a real film has, and the composition may really crystallise or unmix.", "cell": "Number 5 of 6. One cell's values scatter about the glass's.", "atoms_in_the_cell": {"C": 11, "H": 24, "N": 32, "Si": 50}, "structure": {"method": "A learned potential's quench, last relaxed in r²SCAN+rVV10 by our DFT code.", "cubic_cell_side_angstrom": 11.158, "positions_angstrom": {"C": [[6.86, 8.14, 8.88], [9.01, 2.06, 5.23], [10.76, 4.21, 1.07], [6.56, 10.34, 0.0], [1.23, 0.05, 9.5], [8.11, 6.08, 5.97], [8.36, 8.38, 8.75], [8.93, 0.82, 4.35], [1.12, 10.21, 8.3], [10.71, 6.8, 4.58], [1.73, 5.42, 10.37]], "H": [[10.89, 5.04, 1.78], [7.49, 4.35, 7.91], [8.56, 9.45, 8.61], [3.5, 3.73, 4.3], [6.16, 10.92, 8.59], [0.17, 6.52, 3.71], [2.16, 5.84, 3.99], [3.95, 9.06, 2.76], [8.79, 5.76, 6.76], [8.81, 7.89, 7.88], [6.27, 8.67, 8.12], [7.54, 10.77, 10.95], [8.07, 2.63, 5.2], [5.67, 6.36, 6.84], [6.62, 7.07, 8.78], [7.29, 5.35, 5.92], [6.37, 10.42, 1.08], [1.91, 8.08, 3.82], [9.57, 0.38, 9.74], [7.63, 9.51, 2.48], [0.54, 7.02, 1.24], [7.71, 7.06, 6.26], [10.97, 9.27, 3.28], [5.81, 10.93, 10.64]], "N": [[3.83, 6.69, 8.9], [0.24, 6.47, 5.85], [4.23, 4.01, 8.55], [9.99, 6.27, 10.36], [10.52, 9.14, 10.45], [0.6, 2.79, 10.11], [2.04, 8.19, 10.52], [2.47, 8.03, 6.99], [4.88, 7.93, 11.06], [10.55, 2.14, 7.78], [9.15, 4.48, 3.78], [8.17, 5.04, 1.14], [8.82, 9.11, 4.82], [5.91, 6.45, 1.94], [8.22, 7.07, 3.12], [4.88, 6.79, 6.39], [9.57, 10.95, 6.86], [9.04, 3.61, 9.86], [6.16, 8.79, 4.5], [0.35, 3.62, 5.61], [2.03, 2.51, 7.72], [4.62, 5.02, 11.06], [2.42, 5.2, 6.93], [7.85, 7.72, 0.28], [6.91, 11.01, 6.14], [0.77, 0.79, 5.82], [7.89, 1.73, 8.02], [0.31, 7.44, 8.43], [0.2, 9.12, 5.94], [3.08, 6.62, 1.58], [11.03, 4.75, 8.14], [3.69, 9.69, 9.17]], "Si": [[0.72, 8.73, 9.47], [3.85, 2.61, 5.26], [5.08, 7.38, 4.79], [3.4, 6.64, 7.24], [5.72, 10.46, 4.99], [10.55, 3.32, 8.99], [9.22, 1.47, 7.03], [9.24, 7.87, 10.32], [7.6, 3.23, 8.89], [2.28, 0.94, 4.91], [3.95, 1.67, 10.47], [5.13, 1.31, 3.69], [6.47, 0.81, 7.59], [7.57, 6.6, 1.57], [8.52, 10.62, 5.54], [9.0, 6.1, 4.34], [0.69, 5.01, 6.59], [2.57, 3.33, 1.91], [4.58, 3.47, 0.78], [6.47, 8.55, 10.66], [5.28, 2.62, 8.88], [10.48, 8.66, 4.53], [3.67, 8.12, 9.86], [3.27, 8.61, 4.0], [10.71, 10.92, 10.46], [10.61, 2.68, 2.17], [2.89, 1.14, 2.69], [1.78, 6.85, 0.46], [7.66, 8.61, 3.66], [0.78, 7.77, 6.8], [2.81, 9.63, 7.65], [2.06, 10.41, 1.63], [1.17, 3.9, 0.15], [6.06, 3.25, 2.65], [3.58, 5.19, 9.69], [0.01, 0.49, 1.44], [5.37, 5.52, 3.35], [1.82, 1.86, 9.34], [9.1, 0.72, 2.6], [10.24, 3.26, 4.43], [0.22, 5.97, 9.29], [3.53, 10.32, 5.58], [2.85, 10.74, 10.49], [8.31, 3.8, 2.4], [3.03, 5.4, 2.88], [0.69, 2.26, 6.67], [4.65, 6.51, 0.83], [3.22, 3.68, 7.22], [9.39, 4.81, 11.12], [0.1, 10.6, 6.76]]}}, "density": {"method": "It's an input.", "g_per_cm3": 2.4}, "pressure": {"method": "The static pressure at that density, in r²SCAN+rVV10 by our DFT code.", "known_error": "It was within 1.5 GPa of VASP's in 19 films. It depends on the quench, and isn't a prediction of a deposited film's stress.", "gpa": 1.6}, "thermal_conductivity": {"method": "Calculated by the harmonic theory of Allen and Feldman, in r²SCAN+rVV10 without spin, by our plane-wave PAW DFT code. That relaxed the cell's atoms again at its volume, to 0.003 eV/Å, and found its force constants by perturbation theory, at 500 eV and the k-point (¼, ¼, ¼). They were interpolated to 4×4×4 wavevectors, with the long-ranged forces of the Born charges. A mode's diffusivity sums its couplings to the others by the heat flux, and we gave that sum's delta function a Gaussian's standard deviation of 1.6 meV, which is four spacings of the lower half of the modes. The modes have Bose–Einstein statistics, and the structure is frozen at every temperature. Anharmonicity, the long free paths of sound waves, any electrons' heat and a film's interfaces are left out.", "known_error": "It failed its check, and can read far too low. For 17 films of silicon nitride, silicon and carbon at room temperature, it gave a median 0.7 of the measured value, and 0.4 to 1.0 for eight in ten. It told them apart no better than one constant does. Hydrogenated silicon came out at a third of the measured value, and a bulk diamond-like carbon at under a tenth. Three carbon films read 0.8 to 1.5 at room temperature, and 0.4 to 0.9 at 100 K.", "at_300_k_w_per_m_k": 0.819, "along_x_y_and_z_at_300_k_w_per_m_k": [0.791, 0.953, 0.713], "by_temperature_w_per_m_k": {"100 K": 0.361, "150 K": 0.54, "200 K": 0.666, "250 K": 0.755, "300 K": 0.819, "400 K": 0.903, "500 K": 0.951, "600 K": 0.982}}, "dielectric_response": {"method": "Perturbation theory in r²SCAN+rVV10 by our DFT code, on a shifted 2×2×2 mesh, with the ions' part from the harmonic modes at Γ. One soft mode can dominate that part in a cell.", "known_error": "These weren't checked against measurements, and defect levels in a quenched cell's gap can inflate them. In 16 cells the electronic constant was a median 7% above that of a method in VASP, and the static one 11%.", "electronic_dielectric_constant": 6.25, "static_dielectric_constant": 9.54, "mean_born_charges_e": {"C": -1.24, "H": -0.19, "N": -2.75, "Si": 2.13}}, "run_times": ["r²SCAN+rVV10 relaxation, perturbation theory with a field and Allen–Feldman sums in our DFT code (117 atoms): 942 s on 16 vCPUs (AMD EPYC)."]}